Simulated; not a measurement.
{"formula": "CsIn3F10", "space_group": "Pmma", "property": "large polarons", "method": {"name": "r²SCAN, by Fröhlich's model and Feynman's solution of it, from the band masses, the Born charges and the vibrations at Γ", "program": "dft", "known_error": "In our tests on six simple semiconductors and halides, the electrons' coupling lay within 20% of the value that follows from measurements in five (listed by Devreese, arXiv:cond-mat/0004497) and was half of it in CuCl (whose measured phonon we took from memory), and holes, edges of d or f bands and compounds of Pb, Bi or Po weren't tested."}, "notes": ["Spin–orbit coupling is left out. Where an edge is made of the levels of In, other than s levels, it can change that carrier's mass severalfold, and the other values change with the mass.", "Masses are in electron masses, at the polar phonons' energy from each band edge, and α is the Fröhlich coupling. The model leaves out short-range forces, which can trap a carrier whatever its α.", "The remaining notes are on the crystal's structure and ground state.", "The gap of a halide in r²SCAN is typically 25 to 35% too narrow, by our tests."], "caution": "Some of these results are doubtful; see the notes after them.", "structure": {"cell": {"a": 8.142, "b": 7.778, "c": 6.822}, "sites": [["Cs", "2e", 0.25, 0, 0.0219], ["In", "2b", 0, 0.5, 0], ["In", "4h", 0, 0.2302, 0.5], ["F", "2d", 0, 0.5, 0.5], ["F", "2f", 0.25, 0.5, 0.075], ["F", "4i", 0.0286, 0, 0.6737], ["F", "4k", 0.25, 0.2207, 0.4334], ["F", "8l", 0.0445, 0.3023, 0.8032]], "relaxed_in": "r²SCAN", "starting_structure": "a calculated one from the Materials Cloud three-dimensional crystals database, as copied in the data set Massive Atomic Diversity"}, "values": {"electron_frohlich_coupling": null, "electron_polaron_binding_meV": null, "electron_polaron_mass_m_e": null, "hole_frohlich_coupling": null, "hole_polaron_binding_meV": null, "hole_polaron_mass_m_e": null, "mean_longitudinal_polar_phonon_meV": null}, "ground_state": {"method": "r²SCAN", "program": "dft", "energy_above_hull_meV_per_atom": 0, "magnetic_order": "none"}, "notes_on_the_results": {"notes": ["A polar vibration is so soft that the coupling depends on small errors in the forces. The lowest polar one lies at 10 cm⁻¹, and its kinetic energy is 58% F and 34% In. Adding (2.5 meV)² to the square of each vibration's energy changes the coupling by more than our limit of 8%.", "ε∞ is 2.33 and ε₀ is too large to be sure of, and 1/ε∞ − 1/ε₀, as a mean over directions, is 0.324. The longitudinal polar modes that screen most lie between 7 and 72 meV. One mean stands for them only roughly. Of all this, only ε∞ counts as a value.", "Electrons, at Γ: the conductivity mass is 0.47, and α uses ⟨√m⟩² = 0.47. Summed over the polar modes, α is 5.82, and with a mean phonon of 27 meV the length √(ħ/2mω) is 17.5 Å. The polaron is bound by 172 meV, and its mass is 2.8. The polaron's binding and mass are unsure, since so strongly coupled a carrier may well trap itself and hop, which a large polaron's model doesn't describe. None of these numbers for the electrons counts as a value, since they rest on that soft vibration.", "Holes, at Γ: the conductivity mass is 7.8, and α uses ⟨√m⟩² = 11, over 2 bands. Summed over the polar modes, α is 30.39, and with a mean phonon of 25 meV the length √(ħ/2mω) is 3.7 Å. The polaron is bound by 2500 meV, and its mass is 410000. With the band's anisotropy, the coupling is taken to add to the polaron's mass as α = 40.62 would in a round band. The bands' mixing, which is left out, would make the polaron heavier. By direction and band, the masses run from about 3.6 to 190 or more, so one mass stands for them only roughly. The polaron's binding and mass are unsure, since so strongly coupled a carrier may well trap itself and hop, which a large polaron's model doesn't describe. None of these numbers for the holes counts as a value, since they rest on that soft vibration.", "The lowest vibration at Γ, at 10 cm⁻¹, is too near zero to tell whether the crystal would distort."]}, "run_times": {"this_property": ["r²SCAN DFPT Γ-point phonons, permittivity and Born charges with their ground state (28 atoms, 24 k-points, further k-points of its own for the field's response): 66 s on 16 vCPUs (AMD EPYC).", "r²SCAN single point with band energies (28 atoms, 24 k-points, bands at 56 k-points): 13 s on 16 vCPUs (AMD EPYC).", "Together these used 21 vCPU-minutes."]}}